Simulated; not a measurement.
{"formula": "Fe2Pd6B", "space_group": "Fm-3m", "property": "magnetic moments under pressure", "method": {"name": "r²SCAN, from cells of slightly less and more volume with the shape and atoms relaxed, at 0 K", "program": "dft", "known_error": "In our tests of r²SCAN on three strongly magnetic metals, the net moment's fall with pressure was within 12% of the measured one in two of them, but three times too small in YFe₂, and in 29 crystals whose d ln m/d ln V was 1 or more, another meta-GGA found no magnetic order in half, and typically differed by a factor of two in the rest."}, "notes": ["The remaining notes are on the crystal's structure and ground state.", "r²SCAN puts the magnetic metals Cr, Fe and Co too low in energy beside many of their compounds, so one that has been made can seem unstable, most of all where that element is among its competing phases.", "r²SCAN can give a metal moments that are too large, or that the real one lacks, and can choose the wrong order."], "caution": "The crystal's structure or ground state is in some doubt; see the notes after the results.", "structure": {"cell": {"a": 7.951}, "sites": [["Fe", "8c", 0.25, 0.25, 0.25], ["Pd", "24e", 0.2564, 0, 0], ["B", "4a", 0, 0, 0]], "relaxed_in": "r²SCAN", "starting_structure": "a calculated one from the Alexandria database"}, "values": {"log_moment_slope_with_log_volume": 0.16, "hydrostatic_bulk_modulus_GPa": 177}, "ground_state": {"method": "r²SCAN", "program": "dft", "energy_above_hull_meV_per_atom": 33, "magnetic_order": "antiferromagnetic"}, "notes_on_the_results": {"notes": ["With 2% less and more volume (steps of 0.02 in ln V), and the shape and atoms relaxed, in the same magnetic order, the pressure changes by +3.74 and −3.36 GPa, which is a bulk modulus of 177 GPa.", "The integral of the spin density's size, which is 0.88 μB per atom, changes by −0.34% when squeezed and by +0.32% when stretched, so d ln m/d ln V is 0.16.", "The remaining notes are on the crystal's structure and ground state.", "In its magnetic order, a distortion strains the crystal by up to 0.9% and shifts atoms by up to 0.01 Å, which is averaged out in the structure that is given."]}, "run_times": {"this_property": ["r²SCAN relaxation in a fixed cell, 7 runs (18 atoms, 384 k-points, spin-polarised): from 37 s to 64 s (both of those: 3 steps) on 16 vCPUs (Intel Xeon), summing to 5.6 min."]}}